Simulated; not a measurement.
{"formula": "Ba3PdSn2O9", "space_group": "P-3m1", "property": "spin–orbit splittings at the band edges", "method": {"name": "r²SCAN with spin–orbit coupling", "program": "dft", "known_error": "In our tests on 11 semiconductors with no atom heavier than tellurium, r²SCAN's split-off energies were typically 5% under the measured ones (in Carrier and Wei, arXiv:cond-mat/0403409), while its gaps are usually too narrow, and its spin splittings have had only one test against measurement (Sakano et al., arXiv:1205.3005)."}, "notes": ["The bands, and so the gap, were made self-consistent with spin–orbit coupling, with no atom moved.", "The crystal has an inversion, which with time reversal keeps every level twofold, so no band's spins are split.", "The remaining notes are on the crystal's structure and ground state.", "The gap of an oxide of Zn, Cd, In or tetravalent Sn in r²SCAN is often half the real one."], "values": {"r²SCAN_gap_without_the_coupling_eV": 0.63, "r²SCAN_gap_with_the_coupling_eV": 0.63, "valence_top_at": "L", "conduction_bottom_at": "L", "valence_spin_splitting_meV": 0, "valence_spin_splitting_coefficient_α_eV_Å": 0, "conduction_spin_splitting_meV": 0, "conduction_spin_splitting_coefficient_α_eV_Å": 0}, "structure": {"cell": {"a": 5.794, "c": 7.095}, "sites": [["Ba", "1a", 0, 0, 0], ["Ba", "2d", "1/3", "2/3", 0.3405], ["Pd", "1b", 0, 0, 0.5], ["Sn", "2d", "1/3", "2/3", 0.8332], ["O", "3e", 0.5, 0, 0], ["O", "6i", 0.1651, 0.8349, 0.6661]], "relaxed_in": "r²SCAN", "starting_structure": "a calculated one from the Alexandria database"}, "ground_state": {"method": "r²SCAN", "program": "dft", "energy_above_hull_meV_per_atom": 57, "magnetic_order": "none"}, "notes_on_the_results": {"notes": ["Without the coupling, neither edge is a threefold level that lies clear of the other bands, so no split-off energy is given."]}, "run_times": {"this_property": ["r²SCAN+SOC single point with band energies (15 atoms, 100 k-points, with a search for the band edges over many further k-points): 16 s on 16 vCPUs (AMD EPYC)."]}}